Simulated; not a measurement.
{"formula": "Na2CoGeO4", "space_group": "Pc", "property": "electric field gradients and quadrupole couplings", "method": {"name": "r²SCAN+U (U = 2.3 eV on Co)", "program": "dft", "known_error": "In our tests on 74 crystals, none a known magnet or with a U, 83 quadrupole couplings lay typically 10% from the measured ones, but small ones can be far off, and in four salts with nearly degenerate d orbitals Fe's Mössbauer splittings were mostly 1.6 to 3 times too large."}, "notes": ["The gradients are for atoms at rest. Vzz is the tensor's principal value of largest size. A coupling is the size of eQVzz/h, for the isotope's tabulated quadrupole moment Q (Stone, IAEA, INDC(NDS)-0833, 2021). A site's number counts its element's sites in the structure's order.", "The gradients are those of the magnetic state, whose order, uneven filling of the orbitals or slight distortion can give a site a gradient or an asymmetry that the structure's symmetry forbids. Where it makes a site's atoms differ, the largest is given. An NQR line leaves out the hyperfine field of that order, which would split it.", "The remaining notes are on the crystal's structure and ground state.", "In our tests on oxides, the gap in r²SCAN with a U missed measured ones by 0.5 eV on average, and was about as often too wide as too narrow.", "r²SCAN+U can choose the wrong magnetic order, or give one to a crystal that really has none."], "caution": "The crystal's structure or ground state is in some doubt; see the notes after the results.", "structure": {"cell": {"a": 5.318, "b": 5.614, "c": 8.913, "beta": 126.6}, "sites": [["Na", "2a", 0, 0.1773, 0], ["Na", "2a", 0.2577, 0.3216, 0.7552], ["Co", "2a", 0.7618, 0.3154, 0.2482], ["Ge", "2a", 0.5208, 0.1834, 0.5024], ["O", "2a", 0.1774, 0.2947, 0.2971], ["O", "2a", 0.4613, 0.1194, 0.0269], ["O", "2a", 0.6357, 0.3431, 0.7049], ["O", "2a", 0.825, 0.2059, 0.4776]], "relaxed_in": "r²SCAN+U (U = 2.3 eV on Co)", "starting_structure": "a measured one from the Crystallography Open Database"}, "values": {"sites": {"Na1": {"Vzz_1e21_V_per_m2": -0.88, "asymmetry": 0.66, "Vzz_axis": "at 89° to its shortest bond (to O)", "isotope": "23Na", "quadrupole_coupling_size_MHz": 2.21, "highest_NQR_line_MHz": 1.18}, "Na2": {"Vzz_1e21_V_per_m2": -0.63, "asymmetry": 0.38, "Vzz_axis": "at 30° to its shortest bond (to O)", "isotope": "23Na", "quadrupole_coupling_size_MHz": 1.58, "highest_NQR_line_MHz": 0.809}, "Co": {"Vzz_1e21_V_per_m2": -0.84, "asymmetry": 0.79, "isotope": "59Co", "quadrupole_coupling_size_MHz": 8.54, "highest_NQR_line_MHz": 1.71}, "Ge": {"Vzz_1e21_V_per_m2": -0.71, "asymmetry": 0.4, "isotope": "73Ge", "quadrupole_coupling_size_MHz": 3.35, "highest_NQR_line_MHz": 0.551}, "O1": {"Vzz_1e21_V_per_m2": 8.9, "asymmetry": 0.38, "isotope": "17O", "quadrupole_coupling_size_MHz": 5.51, "highest_NQR_line_MHz": 1.61}, "O2": {"Vzz_1e21_V_per_m2": 8.69, "asymmetry": 0.31, "isotope": "17O", "quadrupole_coupling_size_MHz": 5.38, "highest_NQR_line_MHz": 1.58}, "O3": {"Vzz_1e21_V_per_m2": 8.77, "asymmetry": 0.36, "isotope": "17O", "quadrupole_coupling_size_MHz": 5.43, "highest_NQR_line_MHz": 1.59}, "O4": {"Vzz_1e21_V_per_m2": 8.54, "asymmetry": 0.37, "isotope": "17O", "quadrupole_coupling_size_MHz": 5.29, "highest_NQR_line_MHz": 1.55}}}, "ground_state": {"method": "r²SCAN+U", "program": "dft", "energy_above_hull_meV_per_atom": 0, "magnetic_order": "ferromagnetic", "kind_of_order_is_decided_in_this_method": false}, "notes_on_the_results": {"notes": ["The remaining notes are on the crystal's structure and ground state.", "The magnetic order is undecided, since the lowest states are too close to rank with confidence.", "The gap depends on the order: in r²SCAN+U and on the same k-points, another state, with opposed spins and no net moment, has a gap that is 0.16 eV wider.", "The electrons with a U may settle in several states, and this is the lowest that a search found in this cell."]}, "run_times": {"this_property": ["r²SCAN+U single point with electric field gradients (16 atoms, 192 k-points, spin-polarised): 44 s on 16 vCPUs (AMD EPYC)."]}}